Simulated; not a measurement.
{"formula": "Mo3Ge0.25Ga0.75", "space_group": "Pm-3n", "property": "random alloy", "of": {"alloy": "Mo3Ge1-xGax", "x": 0.75}, "method": {"name": "r²SCAN on a special quasirandom cell of 64 atoms, at 0 K and without the entropy of mixing", "program": "The DFT code, and icet 4.0 for the arrangement", "known_error": "We have no test on such alloys, and in our tests on eight alloys of two metals, the mixing energy missed the measured or fitted one by 17 meV per atom on average, and by 48 in Cu–Au."}, "notes": ["Neither end member was found to have moments, and the cell was calculated without spin.", "The cell holds only 4 Ge atoms, so it is a rough stand-in for a random alloy.", "The distances are means over each shared site's 12 nearest atoms.", "The formation energy is relative to bcc Mo, α-Ga and diamond Ge."], "values": {"mixing_energy_meV_per_atom": -3.6, "interaction_parameter_eV_per_shared_site": -0.078, "formation_energy_eV_per_atom": -0.183, "density_g_per_cm3": 9.88, "volume_Å3_per_atom": 15.05, "volume_above_vegards_law_percent": 0.0, "mean_nearest_neighbour_distances_Å": {"Mo–Ge": 2.76, "Mo–Ga": 2.76}}, "structure": {"cell": {"a": 4.938}, "sites": [["Mo", "6c", 0.25, 0, 0.5], [{"Ge": 0.25, "Ga": 0.75}, "2a", 0, 0, 0]], "relaxed_in": "r²SCAN", "starting_structure": "one between the relaxed Mo3Ge and Mo3Ga, both begun in the structure of Mo3Ge, which is a calculated one from the Materials Project"}, "ground_state": {"method": "r²SCAN", "program": "dft", "energy_above_hull_meV_per_atom": 1}, "notes_on_the_results": {"notes": ["Among measured and predicted phases the hull is of Mo3Ga (Pm-3n) and Mo6GaGe (Pm-3), and lies 5 meV per atom below the end members in this structure, from which the mixing energy is taken.", "The mixing energy takes the end members on the cell's own k-points, and would be −4.6 meV per atom with them on their usual meshes. In our tests on small cells of metals, the k-points left errors of up to 4 meV per atom in the mixing energy.", "The structure is the supercell's average, in Mo3Ge's symmetry, and the atoms lie up to 0.00 Å from its sites. A learned potential took the relaxation's first steps, and DFT finished it."]}, "run_times": {"this_property": ["r²SCAN single point, 5 runs (8 atoms): from 4 s (5×5×5 k-mesh, spin-polarised) to 8 s (686 k-points) on 4 vCPUs, summing to 27 s.", "r²SCAN relaxation (8 atoms, 500 k-points, 5 steps): 11 s on 4 vCPUs (Intel Xeon 6975P-C).", "r²SCAN single point with band energies (8 atoms, 500 k-points, bands at 100 k-points): 13 s on 4 vCPUs (Intel Xeon Platinum 8259CL).", "The learned potential PET-MAD, first guess at the structure, which DFT may not use (8 atoms): 13 s on 4 vCPUs (Intel Xeon).", "r²SCAN single point, 7 runs (8 atoms): from 5 s (256 k-points, light settings) to 28 s (800 k-points) on 4 vCPUs (AMD EPYC), summing to 92 s.", "r²SCAN single point (64 atoms, 100 k-points): 3.6 min on 16 vCPUs (AMD EPYC).", "r²SCAN relaxation (8 atoms, 500 k-points, 4 steps): 11 s on 4 vCPUs (AMD EPYC).", "r²SCAN relaxation (64 atoms, 48 k-points, 4 steps): 2.5 min on 16 vCPUs (AMD EPYC).", "r²SCAN single point with band energies (8 atoms, 500 k-points, bands at 100 k-points): 14 s on 4 vCPUs (AMD EPYC).", "The learned potential PET-MAD, relaxations of the shaken end members, with the choice of their supercell (64 atoms): 26 s on 4 vCPUs (AMD EPYC).", "icet and the learned potential PET-MAD, search for a special quasirandom structure, and its relaxation to start DFT from (64 atoms): 27 s on 4 vCPUs (AMD EPYC).", "Together these used 1.9 vCPU-hours.", "Its runs, timed or not, include those on its pure end members."]}}